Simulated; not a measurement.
{"material": "amorphous SiO₂/largely crystalline HfO₂ with an oxide layer of 50% Ce and 50% Sn", "family": "dipole layers between amorphous silica and largely crystalline hafnia", "design": {"dopant": "Sn", "codopant": "Ce", "share": 50}, "added_cations_1e14_per_cm2": {"Ce": 3.63, "Sn": 3.63}, "method": "Learned potentials made this structure. NEP89 quenched the two films, and PET-MAD relaxed them, and then, with every mass set to 25 u, melted the middle of the stack at 5000 K, held it at 3200 K for 4.5 ps, cooled it to 1400 K in 9 ps and then to 100 K, and relaxed it. r²SCAN at 500 eV (PAW, Γ point, dipole correction) then relaxed it for up to 12 steps, towards 0.12 eV/Å. Atoms tagged 0 stayed where the potentials put them, and those tagged 2 moved as one body. The undoped stacks' and crystalline oxides' values were calculated beforehand in the DFT code, with the same PAW files. A threshold shift is the vacuum step of a blank, which is the same stack with a layer of HfO₂, less this stack's.", "check_against_measurements": "This method missed its check: for six elements, differences between mean shifts were 0.32 V off, where 0.25 was allowed and predicting no change gives 0.44. That supports a large change's direction, and not its size. The other quantities are unchecked. No measured shift was compared for Ce. No measured shift was compared for Sn.", "limits": "There is no silicon channel, gate metal or fixed charge, and the layer was put at the interface by hand. The potentials have no explicit long-range electrostatics. PET-MAD's energies favour large dipoles more than r²SCAN's do, so it probably exaggerates differences between layers. The slab's free faces can set its gap. The melt's height is fixed by an assumed volume for each oxide, which the added thickness mostly repeats.", "note": "This is one small glass. Its step scatters from glass to glass by 0.6 to 1.2 V, depending on the layer, so only the mean of many is a prediction. A state's shares are as the DFT code divides it among the atoms, and another division would give other shares.", "zero_of_the_shifts": "The blank only adds HfO₂ to HfO₂, which should shift nothing, yet its vacuum step lies 0.26 ± 0.05 V from that of the stack with no layer, for an unknown cause. So the zero of these shifts is unsure by about that much, and those from the blank were mostly more negative than the measured ones.", "threshold_shift_of_all_cells_V": {"mean": -0.331, "standard_error": 0.055, "cells": 119, "mean_from_the_stack_with_no_layer": -0.073}, "r2SCAN": {"vacuum_step_hafnia_less_silica_eV": -1.478, "slab_gap_eV": 1.699, "highest_filled_state_shares": {"O": 0.93, "Si": 0.02, "Hf": 0.0, "Ce": 0.03, "Sn": 0.02}, "lowest_empty_state_shares": {"O": 0.03, "Si": 0.0, "Hf": 0.0, "Ce": 0.96, "Sn": 0.0}, "threshold_shift_V": -0.148, "largest_force_left_eV_per_angstrom": 0.06, "dopants": {"Ce": {"effective_coordination_number": 3.91, "oxygen_bond_angstrom": 2.154, "share_of_its_oxygens_on_Si": 0.46, "share_of_its_oxygens_on_Hf": 0.31}, "Sn": {"effective_coordination_number": 5.07, "oxygen_bond_angstrom": 2.022, "share_of_its_oxygens_on_Si": 0.35, "share_of_its_oxygens_on_Hf": 0.6}}, "Si_O_Si_bridges": 41, "oxygens_on_one_Si": 14, "O_O_bonds": 0}, "structure_from_the_learned_potentials": {"cell_angstrom": [10.5, 10.5, 30.0], "elements": "O Si O O O O O O O O O O O Si Si Si O O Si Si O O O O Si Si O Si Si O Si O Si O O O O Si O Si Si O O O Si O O O O O Si O O O O O O O Si O Si O Si O O Si Si Si Si O O O O Hf O O O Hf O O O Hf O O Hf O O Hf Hf O O Hf O O O O Hf O O O O Hf Hf O Hf O Hf Hf O Hf O O O Hf O O Hf O O Hf O O O Hf Hf O Hf O O O O Hf Hf O O Hf O O O O O Hf O O Ce Sn Ce O O O Sn O O Ce O Ce O O O O O O O O Sn O O Sn", "tags": "100110001110111100110010000011100110110001111101011010011110000111001100121121222111221122211111122121222221211212221121221121112212211221112221111111111111111111111111", "positions_angstrom": [[10.258, 10.232, 12.745], [8.002, 7.991, 6.333], [7.133, 3.147, 7.704], [7.908, 6.556, 9.782], [0.639, 4.229, 9.991], [8.863, 3.274, 5.796], [6.727, 7.056, 5.947], [1.797, 2.548, 8.783], [7.407, 8.664, 16.97], [5.118, 3.705, 12.569], [1.41, 6.457, 10.971], [3.029, 1.208, 6.869], [0.053, 2.429, 13.156], [7.815, 9.739, 10.945], [9.573, 3.713, 12.946], [4.941, 4.638, 16.919], [7.755, 9.486, 5.672], [6.931, 1.698, 5.448], [4.621, 4.874, 11.604], [2.761, 1.348, 14.252], [6.109, 5.636, 8.079], [7.339, 0.576, 7.808], [0.434, 1.558, 10.756], [2.779, 5.827, 8.685], [5.842, 5.8, 6.492], [6.678, 1.872, 8.575], [9.803, 2.257, 8.252], [6.895, 0.259, 6.249], [4.881, 9.069, 9.804], [4.18, 6.03, 16.7], [0.618, 6.509, 12.422], [10.271, 7.116, 8.464], [10.006, 3.238, 6.934], [4.202, 0.62, 14.427], [6.893, 1.731, 12.786], [5.298, 10.439, 6.251], [5.822, 5.126, 10.547], [7.651, 2.094, 11.42], [10.113, 4.796, 7.38], [2.876, 5.554, 7.085], [8.895, 7.682, 9.123], [6.776, 2.349, 10.098], [8.68, 3.35, 11.618], [6.297, 9.774, 10.312], [9.322, 8.953, 13.181], [1.817, 1.325, 15.584], [8.03, 8.326, 7.918], [3.197, 4.509, 10.88], [1.516, 6.285, 6.5], [4.024, 8.306, 14.443], [0.525, 1.111, 12.341], [4.183, 9.732, 8.417], [8.416, 0.733, 10.973], [0.881, 2.665, 6.284], [4.234, 6.1, 6.362], [8.983, 8.9, 10.162], [1.721, 5.225, 15.682], [3.795, 9.059, 11.047], [1.991, 5.21, 10.049], [3.01, 3.944, 6.892], [10.464, 6.344, 7.041], [6.355, 4.455, 5.677], [4.367, 0.51, 7.455], [9.101, 4.39, 18.828], [9.142, 8.816, 14.781], [6.32, 6.246, 9.528], [2.219, 2.569, 7.203], [7.271, 3.165, 6.092], [0.401, 2.634, 9.538], [5.346, 7.546, 9.558], [9.401, 7.14, 6.034], [5.075, 1.674, 8.357], [3.719, 8.734, 17.056], [9.1, 10.102, 24.125], [5.62, 9.821, 18.73], [7.346, 9.962, 20.608], [5.599, 8.638, 22.731], [9.078, 5.854, 20.35], [2.099, 0.861, 22.545], [2.1, 3.386, 22.733], [7.35, 0.895, 24.5], [7.286, 8.525, 19.146], [2.094, 4.443, 18.939], [0.318, 9.942, 20.672], [7.348, 7.519, 23.021], [3.848, 6.146, 24.492], [5.821, 4.245, 15.647], [3.759, 3.196, 19.258], [2.1, 10.103, 24.126], [3.851, 8.954, 24.552], [9.098, 0.855, 22.542], [5.605, 0.617, 20.416], [7.394, 1.994, 20.868], [9.141, 9.729, 18.747], [2.176, 7.17, 18.812], [7.375, 7.259, 20.86], [7.364, 3.199, 19.155], [3.85, 0.896, 24.496], [2.1, 8.636, 22.734], [3.798, 3.399, 17.099], [5.6, 6.112, 22.54], [2.104, 5.869, 20.393], [3.849, 2.271, 23.025], [9.099, 3.381, 22.736], [5.6, 4.855, 24.121], [7.346, 3.705, 24.551], [3.848, 7.522, 23.023], [9.018, 3.828, 16.206], [7.348, 8.953, 24.548], [3.854, 8.572, 19.149], [3.806, 1.976, 20.912], [0.351, 3.702, 24.551], [7.258, 4.748, 20.508], [5.6, 10.104, 24.125], [9.101, 8.632, 22.733], [0.347, 6.144, 24.501], [9.125, 0.551, 20.455], [3.824, 7.263, 20.863], [9.103, 6.105, 22.54], [2.069, 0.574, 20.433], [2.094, 6.11, 22.542], [3.85, 3.705, 24.551], [0.35, 7.256, 20.772], [0.415, 8.505, 19.114], [0.349, 7.516, 23.026], [7.569, 2.871, 17.134], [5.589, 5.929, 20.406], [0.339, 3.397, 17.104], [0.35, 8.952, 24.552], [7.349, 6.146, 24.492], [5.562, 2.077, 19.038], [2.099, 4.854, 24.124], [7.348, 2.268, 23.026], [0.323, 1.99, 20.864], [9.429, 1.702, 15.694], [0.35, 2.267, 23.025], [5.599, 3.388, 22.73], [3.942, 4.728, 20.591], [7.847, 9.156, 12.472], [2.066, 9.68, 18.932], [5.602, 0.862, 22.544], [9.1, 4.853, 24.125], [0.347, 0.893, 24.496], [9.002, 7.205, 18.787], [2.422, 7.081, 16.138], [9.046, 7.628, 16.457], [8.412, 0.627, 16.846], [5.598, 7.305, 18.965], [5.583, 4.569, 18.462], [6.489, 0.68, 15.715], [3.49, 7.88, 12.61], [3.182, 2.957, 14.307], [8.63, 3.831, 14.234], [5.233, 9.537, 15.83], [8.798, 5.771, 16.154], [5.653, 2.593, 14.258], [0.004, 5.05, 12.771], [2.084, 1.955, 18.947], [1.791, 7.135, 13.407], [4.482, 6.256, 12.415], [2.056, 0.857, 12.862], [3.885, 9.99, 20.629], [0.314, 4.764, 20.661], [0.395, 8.09, 16.996], [2.056, 3.288, 16.046], [9.102, 1.84, 18.897], [9.926, 7.587, 12.517], [0.37, 3.272, 19.189]]}, "structure_after_r2SCAN": {"cell_angstrom": [10.5, 10.5, 30.0], "elements": "O Si O O O O O O O O O O O Si Si Si O O Si Si O O O O Si Si O Si Si O Si O Si O O O O Si O Si Si O O O Si O O O O O Si O O O O O O O Si O Si O Si O O Si Si Si Si O O O O Hf O O O Hf O O O Hf O O Hf O O Hf Hf O O Hf O O O O Hf O O O O Hf Hf O Hf O Hf Hf O Hf O O O Hf O O Hf O O Hf O O O Hf Hf O Hf O O O O Hf Hf O O Hf O O O O O Hf O O Ce Sn Ce O O O Sn O O Ce O Ce O O O O O O O O Sn O O Sn", "tags": "100110001110111100110010000011100110110001111101011010011110000111001100121121222111221122211111122121222221211212221121221121112212211221112221111111111111111111111111", "positions_angstrom": [[10.258, 10.511, 12.763], [8.002, 7.991, 6.333], [7.133, 3.147, 7.704], [7.913, 6.565, 9.795], [0.647, 4.293, 9.961], [8.863, 3.274, 5.796], [6.727, 7.056, 5.947], [1.797, 2.548, 8.783], [7.282, 8.884, 16.728], [5.149, 3.666, 12.47], [1.404, 6.586, 10.902], [3.029, 1.208, 6.869], [0.13, 2.717, 13.078], [7.854, 9.827, 10.848], [9.562, 3.917, 12.781], [4.874, 5.003, 16.648], [7.755, 9.486, 5.672], [6.931, 1.698, 5.448], [4.612, 4.9, 11.614], [2.826, 1.642, 14.16], [6.109, 5.636, 8.079], [7.339, 0.576, 7.808], [0.445, 1.66, 10.746], [2.779, 5.827, 8.685], [5.842, 5.8, 6.492], [6.678, 1.872, 8.575], [9.803, 2.257, 8.252], [6.895, 0.259, 6.249], [4.924, 9.102, 9.767], [4.083, 6.384, 16.5], [0.63, 6.714, 12.353], [10.271, 7.116, 8.464], [10.006, 3.238, 6.934], [4.275, 0.948, 14.404], [7.086, 1.855, 12.769], [5.298, 10.439, 6.251], [5.794, 5.186, 10.553], [7.722, 2.17, 11.336], [10.113, 4.796, 7.38], [2.876, 5.554, 7.085], [8.895, 7.682, 9.123], [6.74, 2.393, 10.087], [8.759, 3.44, 11.432], [6.333, 9.83, 10.239], [9.34, 9.22, 13.134], [1.872, 1.608, 15.486], [8.03, 8.326, 7.918], [3.159, 4.6, 10.928], [1.516, 6.285, 6.5], [4.061, 8.562, 14.304], [0.582, 1.341, 12.335], [4.183, 9.732, 8.417], [8.458, 0.815, 10.809], [0.881, 2.665, 6.284], [4.234, 6.1, 6.362], [9.01, 8.923, 10.132], [1.601, 5.537, 15.46], [3.855, 9.104, 11.012], [1.979, 5.28, 10.048], [3.01, 3.944, 6.892], [10.464, 6.344, 7.041], [6.355, 4.455, 5.677], [4.367, 0.51, 7.455], [8.981, 4.678, 18.457], [9.105, 9.184, 14.736], [6.328, 6.266, 9.518], [2.219, 2.569, 7.203], [7.271, 3.165, 6.092], [0.396, 2.699, 9.515], [5.378, 7.578, 9.538], [9.401, 7.14, 6.034], [5.075, 1.674, 8.357], [3.55, 9.057, 16.823], [8.978, 10.387, 23.811], [5.494, 10.113, 18.406], [7.219, 10.261, 20.3], [5.478, 8.923, 22.417], [8.948, 6.115, 20.044], [1.978, 1.146, 22.231], [1.979, 3.671, 22.419], [7.228, 1.18, 24.186], [7.155, 8.814, 18.873], [1.976, 4.735, 18.653], [0.198, 10.248, 20.392], [7.227, 7.805, 22.707], [3.726, 6.431, 24.178], [5.784, 4.668, 15.387], [3.648, 3.493, 18.959], [1.978, 10.388, 23.812], [3.729, 9.239, 24.238], [8.976, 1.14, 22.228], [5.486, 0.922, 20.1], [7.281, 2.286, 20.528], [9.034, 9.996, 18.467], [2.06, 7.468, 18.544], [7.271, 7.537, 20.548], [7.243, 3.473, 18.8], [3.728, 1.181, 24.182], [1.978, 8.921, 22.42], [3.754, 3.749, 16.827], [5.479, 6.397, 22.226], [1.989, 6.152, 20.098], [3.728, 2.556, 22.711], [8.978, 3.666, 22.422], [5.478, 5.14, 23.807], [7.225, 3.99, 24.237], [3.726, 7.807, 22.709], [8.945, 4.11, 15.975], [7.227, 9.239, 24.234], [3.728, 8.855, 18.896], [3.698, 2.265, 20.598], [0.229, 3.988, 24.237], [7.163, 5.015, 20.191], [5.479, 10.389, 23.811], [8.98, 8.918, 22.419], [0.225, 6.429, 24.187], [9.003, 0.852, 20.144], [3.699, 7.539, 20.566], [8.981, 6.39, 22.226], [1.96, 0.877, 20.136], [1.972, 6.395, 22.228], [3.728, 3.99, 24.237], [0.218, 7.531, 20.476], [0.32, 8.806, 18.865], [0.227, 7.801, 22.712], [7.447, 3.118, 16.766], [5.491, 6.203, 20.102], [0.278, 3.692, 16.831], [0.228, 9.237, 24.238], [7.227, 6.432, 24.178], [5.439, 2.373, 18.707], [1.978, 5.139, 23.81], [7.227, 2.553, 22.712], [0.203, 2.287, 20.546], [9.443, 2.053, 15.4], [0.228, 2.553, 22.711], [5.478, 3.673, 22.416], [3.84, 5.017, 20.277], [7.876, 9.335, 12.405], [1.946, 9.979, 18.664], [5.48, 1.147, 22.23], [8.978, 5.138, 23.811], [0.226, 1.178, 24.182], [8.864, 7.463, 18.47], [2.315, 7.4, 15.9], [8.949, 7.852, 16.299], [8.552, 0.795, 16.468], [5.472, 7.609, 18.688], [5.544, 4.896, 18.173], [6.59, 0.856, 15.532], [3.586, 7.92, 12.538], [3.145, 3.262, 14.126], [8.519, 4.058, 13.996], [5.196, 9.802, 15.743], [8.758, 6.055, 15.763], [5.85, 2.807, 14.23], [-0.057, 5.287, 12.664], [1.983, 2.256, 18.647], [1.842, 7.3, 13.313], [4.51, 6.244, 12.515], [2.113, 1.058, 12.814], [3.781, 10.283, 20.342], [0.174, 5.041, 20.342], [0.301, 8.385, 16.771], [2.002, 3.614, 15.794], [9.013, 2.118, 18.558], [10.002, 7.852, 12.542], [0.259, 3.557, 18.884]]}, "run_times": ["melt and quench of 2 cells with the learned potential PET-MAD, 64 runs (168 atoms): 2,200 to 5,643 s each on 4 vCPUs (AMD EPYC, Intel Xeon).", "r²SCAN relaxation, 127 runs (168 atoms): 482 to 7,716 s each on 16 vCPUs (AMD EPYC, Intel Xeon).", "HSE06 single point, 4 runs (168 atoms): 494 to 1,278 s each on 16 vCPUs (AMD EPYC, Intel Xeon)."]}